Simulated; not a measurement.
{"formula": "Cs3Sc3ZrTe8", "space_group": "R-3m", "property": "relaxed structure and formation energy", "method": {"name": "r²SCAN+rVV10", "program": "dft"}, "notes": ["A learned potential took the relaxation's first steps, and DFT finished it. No distortion of lower symmetry was looked for, except any that an order of spins or orbitals brings, so the crystal may be unstable against one.", "The values with spin–orbit coupling rest on a further run, with no atom moved. All the others leave it out.", "The hull is built from a list of measured and predicted phases of these elements, in the same method. Most of those were relaxed by a learned potential and then loosely by DFT, which in a few left the potential's cell as it was.", "In our tests the cohesive energies of 22 transition metals missed by 0.4 eV per atom on average, and a compound carries its elements' errors in proportion.", "A label such as Te1 counts that element's sites, in the structure's order.", "The formation energy is relative to bcc Cs, hcp Sc (ferromagnetic in r²SCAN+rVV10, unlike the real metal; the moments lower that metal by about 40 meV per Sc atom), ω-Zr (lower in r²SCAN+rVV10 than its usual form) and trigonal Te.", "Our list of phases has no other structure of this formula, so none was compared.", "Without spin–orbit coupling, a narrow gap in r²SCAN+rVV10 of a compound of Sb, Te, Hg or Tl can be too wide as well as too narrow.", "With spin–orbit coupling a gap in r²SCAN+rVV10 is usually too narrow, so it needn't be nearer the real one than the gap without."], "caution": "Some of these results are doubtful; see the notes after them.", "structure": {"cell": {"a": 8.436, "c": 26.941}, "sites": [["Cs", "9d", 0.5, 0, 0.5], ["Sc", "9e", 0.5, 0, 0], ["Zr", "3a", 0, 0, 0], ["Te", "6c", 0, 0, 0.2728], ["Te", "18h", 0.1664, 0.8336, 0.6055]], "relaxed_in": "r²SCAN+rVV10", "before_relaxation": {"source": "a calculated one from the Alexandria database", "space_group": "R-3m", "cell": {"a": 8.516, "c": 27.206}, "sites": [["Cs", "9d", 0.5, 0, 0.5], ["Sc", "9e", 0.5, 0, 0], ["Zr", "3a", 0, 0, 0], ["Te", "6c", 0, 0, 0.2731], ["Te", "18h", 0.1666, 0.8334, 0.6061]]}}, "values": {"formation_energy_eV_per_atom": -1.404, "energy_above_hull_meV_per_atom": 2, "cohesive_energy_eV_per_atom": 4.14, "band_gap_eV": 0.65, "gap_is_direct": true, "least_direct_gap_eV": 0.65, "density_g_per_cm3": 4.94, "volume_Å3_per_atom": 36.9, "magnetic_order": "none", "formation_energy_with_spin_orbit_eV_per_atom": -1.396, "band_gap_with_spin_orbit_eV": 0.35, "least_direct_gap_with_spin_orbit_eV": 0.35, "dimensions_of_bonding": 3, "is_polar": false, "nearest_neighbours_Å": {"Sc–Te": 2.93, "Zr–Te": 2.94, "Cs–Te": 3.75}, "neighbours": {"Cs": "6 Te at 3.75 Å", "Sc": "6 Te (2 at 2.93 and 4 at 2.94 Å) [ScTe₆ octahedron]", "Zr": "6 Te at 2.94 Å [ZrTe₆ octahedron]", "Te1": "3 Sc at 2.93 Å and 3 Cs at 3.75 Å", "Te2": "2 Sc at 2.94 Å, 1 Zr at 2.94 Å and 2 Cs at 3.75 Å"}, "lowest_mixture_of_other_formulas": [{"formula": "Cs2Sc2ZrTe6", "space_group": "C2/m", "share_of_atoms": 0.733, "formation_energy_eV_per_atom": -1.377, "structure_is_from": "Alexandria"}, {"formula": "CsScTe2", "space_group": "P6_3/mmc", "share_of_atoms": 0.267, "formation_energy_eV_per_atom": -1.485, "structure_is_from": "Alexandria"}], "energy_above_that_mixture_meV_per_atom": 2}, "notes_on_the_results": {"notes": ["With a gap as narrow as this crystal's, r²SCAN+rVV10 can put the wrong valley lowest, as it does in Ge.", "Through its 6 Te, Sc shares edges with 4 Sc and 2 Zr. Through its 6 Te, Zr shares edges with 6 Sc. That count leaves out Cs.", "The relaxed crystal is itself among the listed phases, one from Alexandria.", "No moments survive from a start with parallel spins.", "The band gap is direct, at Γ."], "on_the_method": {"known_error": "On compounds with a large volume per atom in our tests, it missed measured formation enthalpies by 0.06 eV per atom and volumes by 1.7% on average. Its competing phases and elements may have used any of our builds. Put on one zero, their energies agreed within 0.13 meV per atom in nine of ten, but about one magnetic run in fifty ended in another state."}}, "run_times": {"relaxation_and_ground_state": ["The learned potential PET-MAD, first guess at the structure, which DFT may not use (15 atoms): 8 s on 4 vCPUs (Intel Xeon).", "r²SCAN+rVV10 single point, 2 runs (15 atoms, 25 k-points): 11 s and 23 s (spin-polarised) on 4 vCPUs (Intel Xeon).", "r²SCAN+rVV10 single point (15 atoms, 128 k-points): 5 s on 16 vCPUs (AMD EPYC).", "r²SCAN+rVV10 relaxation, 2 runs (15 atoms): 9 s (108 k-points, 2 steps) and 15 s (50 k-points, 6 steps) on 16 vCPUs (Intel Xeon).", "r²SCAN+rVV10 single point with band energies (15 atoms, 50 k-points, bands at 48 k-points): 16 s on 16 vCPUs (Intel Xeon).", "r²SCAN+rVV10 single point with band energies (15 atoms, 50 k-points, bands at 3 k-points): 18 s on 4 vCPUs (Intel Xeon).", "r²SCAN+rVV10+SOC single point with band energies, 2 runs (15 atoms, 25 k-points): 17 s (bands at 8 k-points) and 17 s (with a search for the band edges over many further k-points) on 16 vCPUs (Intel Xeon).", "Together these used 25 vCPU-minutes."]}}